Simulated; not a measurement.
{"formula": "Ti2NiPtGa2", "space_group": "P-6m2", "property": "relaxed structure and formation energy", "method": {"name": "r²SCAN", "program": "dft", "known_error": "On alloys and other crystals with few anions or none in our tests, it missed measured formation enthalpies by 0.05 eV per atom and volumes by 1.5% on average. Its competing phases and elements may have used any of our builds. Put on one zero, their energies agreed within 0.13 meV per atom in nine of ten, but about one magnetic run in fifty ended in another state."}, "notes": ["A learned potential took the relaxation's first steps, and DFT finished it. No distortion of lower symmetry was looked for, except any that an order of spins or orbitals brings, so the crystal may be unstable against one.", "The values with spin–orbit coupling rest on a further run, with no atom moved and the spins started along c. All the others leave it out.", "The hull is built from a list of measured and predicted phases of these elements, in the same method. Most of those were relaxed by a learned potential and then loosely by DFT, which in a few left the potential's cell as it was.", "In our tests the cohesive energies of 22 transition metals missed by 0.4 eV per atom on average, and a compound carries its elements' errors in proportion.", "The states at the Fermi level are averaged over about 0.1 eV.", "A label such as Ga1 counts that element's sites, in the structure's order.", "Our list of phases has no other structure of this formula, so none was compared."], "caution": "Some of these results are doubtful; see the notes after them.", "values": {"formation_energy_eV_per_atom": -0.7, "energy_above_hull_meV_per_atom": 45, "cohesive_energy_eV_per_atom": 4.93, "band_gap_eV": 0.0, "states_at_fermi_level_per_eV_per_atom": 0.48, "unenhanced_sommerfeld_coefficient_mJ_per_K2_per_mol_of_atoms": 1.12, "density_g_per_cm3": 9.3, "volume_Å3_per_atom": 14.54, "magnetic_order": "antiferromagnetic", "kind_of_order_is_decided_in_this_method": true, "net_moment_μB_per_formula_unit": 0.0, "formation_energy_with_spin_orbit_eV_per_atom": -0.697, "band_gap_with_spin_orbit_eV": 0.0, "states_at_fermi_level_with_spin_orbit_per_eV_per_atom": 0.48, "dimensions_of_bonding": 3, "is_polar": false, "nearest_neighbours_Å": {"Ni–Ga": 2.47, "Pt–Ga": 2.47, "Ti–Ti": 2.64}, "neighbours": {"Ti": "2 Ti at 2.64 and 2.86 Å, 3 Ni at 2.80 Å, 6 Ga (3 at 2.80 and 3 at 2.85 Å) and 3 Pt at 2.85 Å", "Ni": "5 Ga (3 at 2.47 and 2 at 2.75 Å) and 6 Ti at 2.80 Å", "Pt": "5 Ga (3 at 2.47 and 2 at 2.75 Å) and 6 Ti at 2.85 Å", "Ga1": "3 Pt at 2.47 Å, 2 Ni at 2.75 Å and 6 Ti at 2.85 Å", "Ga2": "3 Ni at 2.47 Å, 2 Pt at 2.75 Å and 6 Ti at 2.80 Å"}, "shortest_distances_of_other_pairs_Å": {"Ni–Pt": 3.7, "Ga–Ga": 3.7}, "lowest_mixture_of_other_formulas": [{"formula": "TiNiGa", "space_group": "P-62m", "share_of_atoms": 0.5, "formation_energy_eV_per_atom": -0.58, "structure_is_from": "the Materials Project"}, {"formula": "TiPtGa", "space_group": "P-62c", "share_of_atoms": 0.5, "formation_energy_eV_per_atom": -0.909, "structure_is_by_analogy": true}], "energy_above_that_mixture_meV_per_atom": 45}, "structure": {"cell": {"a": 4.278, "c": 5.507}, "sites": [["Ti", "2g", 0, 0, 0.24], ["Ni", "1c", "1/3", "2/3", 0], ["Pt", "1f", "2/3", "1/3", 0.5], ["Ga", "1d", "1/3", "2/3", 0.5], ["Ga", "1e", "2/3", "1/3", 0]], "relaxed_in": "r²SCAN", "before_relaxation": {"source": "a calculated one from the Open Quantum Materials Database", "space_group": "P-6m2", "cell": {"a": 4.339, "c": 5.418}, "sites": [["Ti", "2g", 0, 0, 0.245], ["Ni", "1c", "1/3", "2/3", 0], ["Pt", "1f", "2/3", "1/3", 0.5], ["Ga", "1d", "1/3", "2/3", 0.5], ["Ga", "1e", "2/3", "1/3", 0]]}}, "notes_on_the_results": {"notes": ["The formation energy is relative to ω-Ti (lower in r²SCAN than its usual form), ferromagnetic fcc Ni, fcc Pt and α-Ga.", "DFT often gives a metal weak moments that the real one lacks, so this one's may not be real."]}, "run_times": {"relaxation_and_ground_state": ["The learned potential PET-OMat, first guess at the structure, which DFT may not use (6 atoms): 9 s on 4 vCPUs (AMD EPYC).", "r²SCAN single point, 10 runs: from 7 s (6 atoms, 448 k-points, light settings) to 26 s (6 atoms, 1,296 k-points, spin-polarised) on 4 vCPUs (AMD EPYC), summing to 2.4 min.", "r²SCAN single point, 4 runs (12 atoms, spin-polarised): from 13 s (256 k-points, light settings) to 31 s (540 k-points) on 16 vCPUs (AMD EPYC), summing to 76 s.", "r²SCAN relaxation, 6 runs: from 8 s (6 atoms, 1,296 k-points, 5 steps) to 33 s (12 atoms, 288 k-points, spin-polarised, 5 steps) on 16 vCPUs (AMD EPYC), summing to 1.8 min.", "r²SCAN single point with band energies (12 atoms, 540 k-points, bands at 228 k-points, spin-polarised): 55 s on 16 vCPUs (AMD EPYC).", "r²SCAN single point with density of states (12 atoms, 135 k-points, 1,080-point k-mesh for the density of states, spin-polarised): 30 s on 16 vCPUs (AMD EPYC).", "r²SCAN+SOC single point with density of states (12 atoms, 135 k-points, 1,080-point k-mesh for the density of states): 70 s on 16 vCPUs (AMD EPYC).", "Together these used 1.7 vCPU-hours."]}}